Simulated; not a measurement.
{"step": "NH2NH* → NH2* + NH*", "face": "Ir(111)", "about": "Part of a network of reactions for the thermal atomic layer deposition of Ir on itself. The slab was cut from the crystal at rev-vdW-DF2's lattice (a = 3.859 Å), and is 11.1 Å thick, with its lowest 67% of atoms held. In rev-vdW-DF2's tests of this slab with Cl, CO and an adatom, a finer k-mesh than the energies' moved an energy of adsorption by up to 0.02 eV (1.0%), a wider cell (where the site was the same) by 0.05 eV (2.3%), and more held layers by 0.06 eV (2.9%), where the percentages are of those energies' mean size.", "method": "Plane-wave PAW DFT in our DFT code. rev-vdW-DF2 made the structures and vibrations, from starts that learned potentials proposed, and r²SCAN+rVV10, optB88-vdW and RPBE are single points on those structures. optB88-vdW is close kin to rev-vdW-DF2, so their agreement shows little, and RPBE has no dispersion, so it binds large fragments too weakly. A star marks what is adsorbed. Each fragment is alone in its cell on a clean face, where a film that grows is crowded and rough. Energies are electronic, with no zero-point energy unless they say so. The slab is Ir96, with its lowest 64 atoms held, in a cell of 1.03 nm² by 27.5 Å, with a dipole correction. Its k-mesh is 2×2 shifted for structures and 3×3 shifted for energies, which are extrapolated from a Gaussian smearing of 0.2 eV. Each energy had a search for lower electronic states. rev-vdW-DF2's also tested for a magnet, and the other methods have spin only where it found one. Wavenumbers are with the slab held still, so by the reduced mass the stretch of a bond to one of its atoms is too low, by up to about half where that atom is much the lighter. Reactants and products are each at their lowest found, and apart, from runs that aren't among those timed here. Atoms count as bonded within 1.22 times the sum of their covalent radii plus 0.1 Å, and hollows of different stacking aren't told apart.", "search": "The learned potential PET-MAD began 18 scans and 40 guesses with the bonds half made, and refined the lowest, which it also tried at 24 other places. Another learned potential climbed from 32 copies of the lowest tops. DFT tried 1 of the lowest paths, and a lower one may exist. Moves between sites and conformers are taken to be faster than the step. One calculator jumped between all these structures, which is the likely cause of any warning on its trajectory's energy.", "known_errors": ["Against 15 barriers of small molecules on Ru, Rh, Ir and NiAl, derived from measurements (three are those of functionals that match molecular beams, one of them RPBE), the mean absolute error was 0.41 eV (46% of the mean size) in rev-vdW-DF2, 0.50 (55%) in r²SCAN+rVV10, 0.35 (39%) in optB88-vdW and 0.16 (18%) in RPBE. On average rev-vdW-DF2 put the 7 from the gas 0.56 eV (77%) too low, the 5 splittings on the surface 0.29 eV (31%) too low and the 3 recombinations 0.28 eV (22%) too high. In rev-vdW-DF2, 29 differences between them of over 0.2 eV (0.87 on average) were 58% off, and 86% had the right sign. So rev-vdW-DF2 missed our pass mark (0.2 eV and 25%, with differences under 50% off and 85% right in sign). RPBE met it. Trends between faces are barely tested. No measured case had a halogen, a precursor or a large ligand, or was on Mo or a silicide.", "A random 162 steps were searched again on PET-MAD alone, about three times as hard and from another seed. In rev-vdW-DF2 its top was over 0.1 eV lower (about 14% of a typical barrier) in 24, and that much higher in 11. Only 10 of the lower ones were converged saddles that lead to the products, and those were at most 0.5 eV lower.", "As a test of the program alone, VASP made r²SCAN+rVV10 single points on the same structures for 1099 steps of smaller fragments without spin. Its barriers differed from our DFT code's by a mean 0.004 eV (0.6% of their mean size), and by at most 0.03."], "outcome": "The top is a saddle that was converged on DFT's forces, with a negative curvature along its mode. DFT relaxations from its two sides gave the structures before and after it. Those could stop at 0.05 eV/Å, so either may be a shelf and no true minimum.", "top_above_the_reactants_eV": {"rev-vdW-DF2": 0.65, "r²SCAN+rVV10": 0.77, "optB88-vdW": 0.61, "RPBE": 0.63, "range": "0.16 eV, 24% of their mean size (0.16 eV without RPBE)"}, "reaction_energy_eV": {"rev-vdW-DF2": -1.06, "r²SCAN+rVV10": -1.12, "optB88-vdW": -1.07, "RPBE": -1.03, "range": "0.09 eV, 8% of their mean size (0.06 eV without RPBE)", "signs": "agree"}, "rates": {"about": "By transition-state theory, at kT/h over the highest in free energy of the top and the two sides, with no tunnelling, diffusion or count of equivalent paths. Where two fragments meet, a constant is per site, and is to be multiplied by both coverages. The adsorbate's atoms vibrate harmonically on a rigid slab, with imaginary modes and those under 50 cm⁻¹ raised to that, which understates the entropy of what is loosely bound.", "°C": [200, 300, 400], "forward": {"rev-vdW-DF2_zero_point_change_to_the_top_eV": -0.14, "rev-vdW-DF2_prefactor_over_the_top_at_300_°C_per_s": "1.8e+13", "log10_rate_constant_per_s": {"rev-vdW-DF2": [7.7, 8.8, 9.5], "r²SCAN+rVV10": [6.4, 7.7, 8.6], "optB88-vdW": [8.1, 9.1, 9.8], "RPBE": [7.9, 8.9, 9.7], "range": [1.7, 1.4, 1.2], "range_without_RPBE": [1.7, 1.4, 1.2]}}, "backward": {"rev-vdW-DF2_zero_point_change_to_the_top_eV": -0.07, "rev-vdW-DF2_prefactor_over_the_top_at_300_°C_per_s": "1.6e+13", "log10_rate_constant_per_s": {"rev-vdW-DF2": [-4.4, -1.3, 0.9], "r²SCAN+rVV10": [-6.3, -2.8, -0.4], "optB88-vdW": [-4.0, -1.0, 1.2], "RPBE": [-3.9, -0.8, 1.3], "range": [2.4, 2.0, 1.7], "range_without_RPBE": [2.3, 1.8, 1.6]}}}, "in_rev-vdW-DF2": {"apart": {"NH2NH*": "N to 2 Ir; N to 1 Ir", "NH2*": "N to 2 Ir", "NH*": "N to 3 Ir"}, "along_the_path": {"before": {"eV_against_the_top_on_the_structures_mesh": -0.59, "parting_N1–N3_Å": 1.45, "bonded": "N to 2 Ir; N to 1 Ir"}, "top": {"eV_against_the_top_on_the_structures_mesh": 0.0, "parting_N1–N3_Å": 2.04, "bonded": "N to 2 Ir; N to 1 Ir"}, "after": {"eV_against_the_top_on_the_structures_mesh": -1.13, "parting_N1–N3_Å": 3.46, "bonded": "N to 3 Ir; N to 1 Ir"}}, "at_the_top": {"bonds_to_the_slab_Å": {"N1–Ir(s)": [2.0, 2.0], "N3–Ir(s)": [2.02]}, "own_bonds_Å": {"N1–H2": 1.03, "N3–H4": 1.02, "N3–H5": 1.02}, "bader_charge_e": -0.43, "bader_charges_e": {"N1": -0.77, "H2": 0.4, "N3": -0.83, "H4": 0.38, "H5": 0.38}, "work_function_eV": {"clean": 5.75, "with_it": 4.76}, "d_band_centre_of_the_bonded_atoms_when_clean_eV": -2.13, "largest_move_of_a_slab_atom_Å": 0.11, "wavenumbers_cm-1": "344i 186 228 379 478 541 545 639 706 772 788 1448 3337 3345 3468", "structure_Å": "N1 0.00 0.00 1.53; H2 -0.45 0.26 2.41; N3 1.71 -0.99 2.04; H4 1.41 -1.80 2.59; H5 2.26 -0.32 2.59; Ir(s) -0.63 -1.23 0.08; Ir(s) 0.75 1.16 0.08; Ir(s) 2.17 -1.25 0.09"}}, "run_times": ["a search for a fragment's poses with the learned potential PET-MAD (101 atoms): 131 s on 16 vCPUs (AMD EPYC).", "a search for a step's saddles with the learned potential PET-MAD (101 atoms): 1,712 s on 16 vCPUs (AMD EPYC).", "rev-vdW-DF2 search for a saddle and its ends in our DFT code, with the learned potential PET-MAD choosing the steps (101 atoms): 756 s on 16 vCPUs (AMD EPYC).", "rev-vdW-DF2 relaxation of a slab in our DFT code (96 atoms): 58 s on 16 vCPUs (AMD EPYC).", "rev-vdW-DF2 single point on a slab in our DFT code, with a search for lower electronic states, 3 runs (96 to 101 atoms): 30 to 765 s each on 16 vCPUs (AMD EPYC).", "r²SCAN+rVV10 single point on a slab in our DFT code, with a search for lower electronic states, 2 runs (96 to 101 atoms): 206 to 336 s each on 16 vCPUs (AMD EPYC).", "optB88-vdW single point on a slab in our DFT code, with a search for lower electronic states, 2 runs (96 to 101 atoms): 52 to 101 s each on 16 vCPUs (AMD EPYC).", "RPBE single point on a slab in our DFT code, with a search for lower electronic states, 2 runs (96 to 101 atoms): 39 to 81 s each on 16 vCPUs (AMD EPYC).", "searches for saddles and their ends with a learned potential, and not DFT (101 atoms): 16 s on one shared H100.", "rev-vdW-DF2 force constants of an adsorbate by finite differences in our DFT code (101 atoms): 1,054 s on 16 vCPUs (AMD EPYC)."]}